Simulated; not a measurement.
{"step": "CH2CHC* → CHCHC* + H*", "face": "Ti₅Si₃(0001)", "about": "Part of a network of reactions for the thermal atomic layer deposition of Ti5Si3 on itself. The slab was cut from the crystal at rev-vdW-DF2's lattice (a = 7.444, c = 5.105 Å), and is 7.7 Å thick, with its lowest 53% of atoms held and Si and Ti outermost. In rev-vdW-DF2 it had the lowest surface energy of 13 endings of 3 low-index faces that aren't polar, each in its smallest cell, at chemical potentials midway between those of the film's equilibria with its two neighbouring solids. It's a magnet in rev-vdW-DF2, with up to 0.3 μB on an atom, and the learned potentials that proposed its structures take no spin. In rev-vdW-DF2's tests of this slab with Cl, CO and an adatom, a finer k-mesh than the energies' moved an energy of adsorption by up to 0.005 eV (0.2%), and more held layers by 0.08 eV (3.8%), where the percentages are of those energies' mean size. The moments lie in the slab's held underside, and the calculated crystal has none. They vary by a few μB a cell with the method and the k-mesh, at little cost in energy. r²SCAN+rVV10 would make the clean slab a stronger magnet, and 10 meV an atom lower than without spin, but that state isn't used.", "method": "Plane-wave PAW DFT in our DFT code. rev-vdW-DF2 made the structures and vibrations, from starts that learned potentials proposed, and r²SCAN+rVV10, optB88-vdW and RPBE are single points on those structures. optB88-vdW is close kin to rev-vdW-DF2, so their agreement shows little, and RPBE has no dispersion, so it binds large fragments too weakly. A star marks what is adsorbed. Each fragment is alone in its cell on a clean face, where a film that grows is crowded and rough. Energies are electronic, with no zero-point energy unless they say so. The slab is Ti54Si36, with its lowest 48 atoms held, in a cell of 1.44 nm² by 25 Å, with a dipole correction. Its k-mesh is 2×2 shifted for structures and 3×3 shifted for energies, which are extrapolated from a Gaussian smearing of 0.2 eV. Each energy had a search for lower electronic states. rev-vdW-DF2's also tested for a magnet, and the other methods have spin only where it found one. Wavenumbers are with the slab held still, so by the reduced mass the stretch of a bond to one of its atoms is too low, by up to about half where that atom is much the lighter. Reactants and products are each at their lowest found, and apart, from runs that aren't among those timed here. Atoms count as bonded within 1.22 times the sum of their covalent radii plus 0.1 Å, and hollows of different stacking aren't told apart.", "search": "The learned potential PET-MAD began 18 scans and 40 guesses with the bonds half made, and refined the lowest, which it also tried at 24 other places. Another learned potential climbed from 32 copies of the lowest tops. DFT tried 1 of the lowest paths, and a lower one may exist. Moves between sites and conformers are taken to be faster than the step. One calculator jumped between all these structures, which is the likely cause of any warning on its trajectory's energy.", "known_errors": ["Against 15 barriers of small molecules on Ru, Rh, Ir and NiAl, derived from measurements (three are those of functionals that match molecular beams, one of them RPBE), the mean absolute error was 0.41 eV (46% of the mean size) in rev-vdW-DF2, 0.50 (55%) in r²SCAN+rVV10, 0.35 (39%) in optB88-vdW and 0.16 (18%) in RPBE. On average rev-vdW-DF2 put the 7 from the gas 0.56 eV (77%) too low, the 5 splittings on the surface 0.29 eV (31%) too low and the 3 recombinations 0.28 eV (22%) too high. In rev-vdW-DF2, 29 differences between them of over 0.2 eV (0.87 on average) were 58% off, and 86% had the right sign. So rev-vdW-DF2 missed our pass mark (0.2 eV and 25%, with differences under 50% off and 85% right in sign). RPBE met it. Trends between faces are barely tested. No measured case had a halogen, a precursor or a large ligand, or was on Mo or a silicide.", "A random 162 steps were searched again on PET-MAD alone, about three times as hard and from another seed. In rev-vdW-DF2 its top was over 0.1 eV lower (about 14% of a typical barrier) in 24, and that much higher in 11. Only 10 of the lower ones were converged saddles that lead to the products, and those were at most 0.5 eV lower.", "As a test of the program alone, VASP made r²SCAN+rVV10 single points on the same structures for 1099 steps of smaller fragments without spin. Its barriers differed from our DFT code's by a mean 0.004 eV (0.6% of their mean size), and by at most 0.03."], "outcome": "The top is a saddle that was converged on DFT's forces, with a negative curvature along its mode. DFT relaxations from its two sides gave the structures before and after it. Those could stop at 0.05 eV/Å, so either may be a shelf and no true minimum.", "top_above_the_reactants_eV": {"rev-vdW-DF2": 0.74, "r²SCAN+rVV10": 0.78, "optB88-vdW": 0.83, "RPBE": 0.87, "range": "0.13 eV, 16% of their mean size (0.09 eV without RPBE)"}, "reaction_energy_eV": {"rev-vdW-DF2": -1.35, "r²SCAN+rVV10": -1.45, "optB88-vdW": -1.31, "RPBE": -1.19, "range": "0.26 eV, 20% of their mean size (0.14 eV without RPBE)", "signs": "agree"}, "rates": {"about": "By transition-state theory, at kT/h over the highest in free energy of the top and the two sides, with no tunnelling, diffusion or count of equivalent paths. Where two fragments meet, a constant is per site, and is to be multiplied by both coverages. The adsorbate's atoms vibrate harmonically on a rigid slab, with imaginary modes and those under 50 cm⁻¹ raised to that, which understates the entropy of what is loosely bound.", "°C": [200, 300, 400], "forward": {"rev-vdW-DF2_zero_point_change_to_the_top_eV": -0.13, "rev-vdW-DF2_prefactor_over_the_top_at_300_°C_per_s": "5.6e+12", "log10_rate_constant_per_s": {"rev-vdW-DF2": [6.2, 7.4, 8.2], "r²SCAN+rVV10": [5.7, 7.0, 7.9], "optB88-vdW": [5.2, 6.6, 7.5], "RPBE": [4.9, 6.3, 7.3], "range": [1.3, 1.1, 0.9], "range_without_RPBE": [1.0, 0.8, 0.7]}}, "backward": {"rev-vdW-DF2_zero_point_change_to_the_top_eV": -0.06, "rev-vdW-DF2_prefactor_over_the_top_at_300_°C_per_s": "1.2e+13", "log10_rate_constant_per_s": {"rev-vdW-DF2": [-8.7, -4.8, -2.1], "r²SCAN+rVV10": [-10.2, -6.1, -3.2], "optB88-vdW": [-9.2, -5.2, -2.5], "RPBE": [-8.3, -4.5, -1.9], "range": [1.9, 1.6, 1.3], "range_without_RPBE": [1.5, 1.3, 1.1]}}}, "in_rev-vdW-DF2": {"apart": {"CH2CHC*": "C to 1 Si and 3 Ti; C to 2 Ti; C to 1 Ti", "CHCHC*": "C to 3 Ti; C to 2 Ti; C to 1 Si and 2 Ti", "H*": "H to 3 Ti"}, "along_the_path": {"before": {"eV_against_the_top_on_the_structures_mesh": -0.66, "parting_C4–H6_Å": 1.14, "bonded": "C to 1 Si and 2 Ti (×2); C to 1 Ti; H to 1 Ti"}, "top": {"eV_against_the_top_on_the_structures_mesh": 0.0, "parting_C4–H6_Å": 1.49, "bonded": "C to 3 Ti; C to 2 Ti; C to 1 Si and 1 Ti; H to 1 Ti"}, "after": {"eV_against_the_top_on_the_structures_mesh": -0.79, "parting_C4–H6_Å": 2.71, "bonded": "C to 3 Ti; C to 2 Ti; C to 1 Si and 2 Ti; H to 1 Si and 2 Ti"}}, "at_the_top": {"bonds_to_the_slab_Å": {"C1–Ti(s)": [1.95, 2.13, 2.16], "C2–Ti(s)": [2.39, 2.52], "C4–Si(s)": [1.96], "C4–Ti(s)": [2.25], "H6–Ti(s)": [1.82]}, "own_bonds_Å": {"C1–C2": 1.4, "C2–H3": 1.1, "C2–C4": 1.45, "C4–H5": 1.1}, "bader_charge_e": -2.04, "bader_charges_e": {"C1": -1.03, "C2": -0.18, "H3": 0.04, "C4": -0.78, "H5": 0.07, "H6": -0.16}, "work_function_eV": {"clean": 4.54, "with_it": 4.32}, "d_band_centre_of_the_bonded_atoms_when_clean_eV": 0.95, "moment_of_the_cell_μB": {"clean": 2.07, "with_it": 0.3}, "largest_move_of_a_slab_atom_Å": 0.32, "wavenumbers_cm-1": "975i 175 267 335 373 442 473 666 674 832 913 1047 1154 1203 1339 1520 2953 3006", "structure_Å": "C1 0.00 0.00 0.92; C2 -0.84 -0.62 1.86; H3 -0.60 -0.59 2.94; C4 -1.88 -1.53 1.44; H5 -2.50 -1.96 2.23; H6 -1.45 -2.86 0.92; Ti(s) -0.24 -1.91 -0.05; Ti(s) -1.74 0.73 -0.07; Ti(s) 1.35 0.81 -0.22; Si(s) -2.90 -1.58 -0.24"}}, "doubts": ["Some of these results are doubtful; see the notes after them."], "notes_on_the_results": {"doubts": ["CH2CHC* has no spin in r²SCAN+rVV10, which would make the slab a stronger magnet. Its energy includes rev-vdW-DF2's change with spin less the clean slab's, of -0.01 eV.", "CH2CHC* had the program's warning on its electronic state: unconfirmed state.", "CHCHC* has no spin in r²SCAN+rVV10, which would make the slab a stronger magnet. Its energy includes rev-vdW-DF2's change with spin less the clean slab's, of -0.02 eV.", "CHCHC* had the program's warning on its electronic state: unconfirmed state.", "H* has no spin in r²SCAN+rVV10, which would make the slab a stronger magnet. Its energy includes rev-vdW-DF2's change with spin less the clean slab's, of -0.03 eV.", "H* had the program's warning on its electronic state: changed order, unconfirmed state.", "The top has no spin in r²SCAN+rVV10, which would make the slab a stronger magnet. Its energy includes rev-vdW-DF2's change with spin less the clean slab's, of -0.02 eV.", "The top had the program's warning on its electronic state: unconfirmed state."]}, "run_times": ["a search for a fragment's poses with the learned potential PET-MAD (96 atoms): 831 s on 16 vCPUs (Intel Xeon).", "a search for a step's saddles with the learned potential PET-MAD (96 atoms): 449 s on 16 vCPUs (Intel Xeon).", "rev-vdW-DF2 search for a saddle and its ends in our DFT code, with the learned potential PET-MAD choosing the steps (96 atoms): 4,688 s on 16 vCPUs (Intel Xeon).", "rev-vdW-DF2 relaxation of a slab in our DFT code (90 atoms): 360 s on 16 vCPUs (AMD EPYC).", "rev-vdW-DF2 single point on a slab in our DFT code, with a search for lower electronic states, 5 runs (90 to 96 atoms): 38 to 9,352 s each on 16 vCPUs (AMD EPYC, Intel Xeon).", "r²SCAN+rVV10 single point on a slab in our DFT code, with a search for lower electronic states, 2 runs (90 to 96 atoms): 208 to 334 s each on 16 vCPUs (AMD EPYC, Intel Xeon).", "optB88-vdW single point on a slab in our DFT code, with a search for lower electronic states, 2 runs (90 to 96 atoms): 889 to 1,254 s each on 16 vCPUs (AMD EPYC).", "RPBE single point on a slab in our DFT code, with a search for lower electronic states, 2 runs (90 to 96 atoms): 1,175 to 1,816 s each on 16 vCPUs (AMD EPYC).", "searches for saddles and their ends with a learned potential, and not DFT (96 atoms): 25 s on one shared H100.", "rev-vdW-DF2 force constants of an adsorbate by finite differences in our DFT code (96 atoms): 1,561 s on 16 vCPUs (AMD EPYC)."]}